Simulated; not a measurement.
{"formula": "YMn4Ga4Al4", "space_group": "I4/mmm", "property": "optical response and colour of a metal", "method": {"name": "r²SCAN", "program": "dft", "known_error": "In our tests on 21 metals, its reflectance near 633 nm missed the measured one by 4 percentage points in the median, but by 19 to 28 in copper, TiN and AuAl₂, and in an earlier test by 38 in VN."}, "notes": ["The spectrum is that of independent particles, without local fields or spin–orbit coupling. The free electrons' damping isn't calculated, but taken as 0.1 eV. The transitions between bands are smeared by 0.1 eV, and their lifetimes, which would smooth peaks and dips, are left out.", "A reflectance is a flat surface's at normal incidence, and the colour is that of its mirror reflection in daylight. They and ε are means over polarisations. The film is free-standing and has that mean ε, and the sunlight is AM1.5G. The sphere is far smaller than the wavelength, and a value for a range is a mean over photon energy. The dip is the lowest clear local minimum from 390 to 750 nm, and its place is only rough.", "These are the figures of the magnetic order that is given, and can change much with that order. The plasma energy and colour can be far off if the moments are false.", "The lowest plasmon is taken as the first energy at which ε₁ rises through zero with an ε₂ under 2, or under 5 if that zero is sharp. The strongest peak of energy loss can lie far higher. Over 8 eV ε₁ often grazes zero, so the plasmon can be many eV wide, and another zero could have counted. Its energy hasn't been tested against measurement.", "The remaining notes are on the crystal's structure and ground state.", "r²SCAN can give a metal moments that are too large, or that the real one lacks, and can choose the wrong order."], "structure": {"cell": {"a": 8.758, "c": 5.28}, "sites": [["Y", "2a", 0, 0, 0], ["Mn", "8f", 0.25, 0.25, 0.25], ["Ga", "8i", 0.3374, 0, 0], ["Al", "8j", 0.2718, 0.5, 0]], "relaxed_in": "r²SCAN", "starting_structure": "a calculated one, made by putting other elements into a structure from the Materials Project or the Crystallography Open Database and relaxing it with the learned potential PET-OMat"}, "values": {"unscreened_plasma_energy_of_free_electrons_eV": 3.71, "polarisation_of_plasmon_and_onset": "none, as they are those of the mean ε", "lowest_plasmon_eV": 16.08, "interband_onset_eV": null, "reflectance_percent": {"450 nm": 48, "550 nm": 47, "633 nm": 48, "650 nm": 49}, "permittivity_at_633_nm": {"ε1": 1.5, "ε2": 15}, "dip_in_reflectance": {"wavelength_nm": 550, "reflectance_percent": 47}, "interband_ε2": {"0.5 eV": 77, "0.75 eV": 46, "1 eV": 38, "1.25 eV": 27, "1.5 eV": 20, "2 eV": 15, "3 eV": 17, "5 eV": 12}, "colour_CIELAB": {"L*": 74, "a*": 1, "b*": -1, "C*": 2}, "sunlight_absorbed_by_an_opaque_piece_percent": 43, "daylight_through_a_10_nm_film_percent": 28, "width_of_hyperbolic_range_eV": 0.0, "absorption_of_a_small_sphere_in_water_um2_per_um3": {"400 to 700 nm": 14, "700 to 1350 nm": 6.0}, "mean_interband_ε2_from_800_to_2500_nm": 38}, "ground_state": {"method": "r²SCAN", "program": "dft", "energy_above_hull_meV_per_atom": 53, "magnetic_order": "ferromagnetic"}, "notes_on_the_results": {"notes": ["The free electrons' plasma energy is 3.71 eV (3.7 across c and 3.8 along c). The mean ε₁ first rises through zero at 1.83 eV, but with an ε₂ of 15 that is too damped to count as a plasmon. The lowest zero that is sharp, or has little loss, is the plasmon at 16.08 eV.", "The mean ε₂ of the transitions between bands is already over 1 at 0.3 eV, the lowest energy that is looked at, so no onset is given. A clear window, in which it stays under 1 just above the plasmon, is looked for only where the plasmon lies under 5 eV.", "At 633 nm, by axis, ε is −0.43 + 15i across c and 5.3 + 16i along c. Depending on the polarisation, it reflects 50% across c and 45% along c, a contrast of 5 points.", "The absorption of a small sphere of it in water has no strong, clear peak between 0.5 and 5 eV, but rises to 44 μm² per μm³ by 5 eV. The sphere's plasmon needs ε₁ near −3.5 and a small ε₂.", "From 4.08 eV to 4.93 eV, ε₁ is negative for one polarisation and positive for another, and that is the widest of several such stretches. But to count as hyperbolic it has to be larger in size than ε₂ in both, and no such range is 0.05 eV wide. Within that stretch it comes nearest at 4.17 eV, where ε is −0.83 + 11i across c and 0.79 + 10i along c."]}, "run_times": {"this_property": ["r²SCAN single point with independent-particle optics (13 atoms, 648 k-points, 161 bands, k·p interpolation between the k-points, spin-polarised): 87 s on 16 vCPUs (AMD EPYC)."]}}